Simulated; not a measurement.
{"molecule": "ReO2Cl3", "what": "The cross section and rate for the ionisation of trichlorodioxorhenium by electrons, with its polarisability, in the gas", "formula": "Cl3O2Re", "about": "Each species is calculated as one molecule in vacuum, in its lowest form found. Molecules are chosen to fill series, and some have never been made.", "series": ["The ions of ReOₙCl3, in the gas", "The ions of ReO2Clₙ, in the gas"], "method": {"structure": "The lowest form found of the neutral, a singlet, from starts that the learned potential OrbMol-v2 proposed. It was relaxed in ωB97X-D3(BJ), in PySCF.", "cross_section": "The binary-encounter-Bethe (BEB) model of Kim and Rudd (Phys. Rev. A 50, 3954), a formula with no fitted constant, on the binding and kinetic energies of Hartree–Fock orbitals from PySCF 2.15.1. Those are in def2-TZVP. The level with the largest share (91%) of the orbital that ωB97X-D3(BJ)'s ion lacks is moved to ωB97M-V's vertical ionisation energy, as is any that lies above that, and the others keep Hartree–Fock's energies, which are often too deep. The rates depend strongly on those levels, so they're rougher than the peak. It's the total over all the ions that a collision gives, but leaves out excitation followed by autoionisation. Orbitals of like energies are listed together. Atoms beyond Ne have that basis uncontracted, and SBKJC core potentials, after Huo and Kim (Chem. Phys. Lett. 319, 576). Ionisation from those cores is left out.", "on_G₀W₀'s_levels": "The same sum, on ωB97X-D3(BJ)'s orbitals in that basis, with their binding energies from PySCF's G₀W₀ (density-fitted, by analytic continuation), and with no level moved. Each estimates a band of the photoelectron spectrum, without spin–orbit coupling, though beyond about 20 eV a real band often breaks up into satellites. Levels that DFT puts deeper than 40 eV only keep DFT's energies, and are marked so. A level's make-up is Löwdin's, in the free atoms' orbitals.", "dipole_and_polarisability": "ωB97M-V without its VV10 term, in PySCF, with all electrons in x2c-TZVPPall and diffuse functions. The polarisability is the electronic part alone, from the dipole in small static fields."}, "checks_against_measurements": ["On 1 measured peak cross section of a transition metal's compound, BEB on Hartree–Fock's levels is off by 0.30 Å² (2.0%), but that is too few to judge. BEB on G₀W₀'s levels is off by 9.7%.", "The rates, and the cross sections away from the peak, aren't checked.", "On 23 measured first photoelectron bands of transition metals' compounds (mostly closed shells), G₀W₀ is off by a mean of 0.25 eV (2.6%) and at most 0.7 eV, which passes the limit of 5% that was set beforehand. Their deeper levels aren't checked.", "On 16 measured polarisabilities (of hydrides, halides, three metallocenes and OsO4), ωB97M-V is off by a mean of 0.31 Å³ (3.6%), which passes the limit of 6% that was set beforehand, as do its trends. It had no case like this one, so this counts as unchecked."], "doubts": ["Some of these results are doubtful; see the notes after them."], "vertical_ionisation_energy_eV": {"ωB97M-V": 11.08, "PBE0-D3(BJ)": 10.79, "r²SCAN-D4": 10.58, "B2GP-PLYP-D3(BJ)": 11.31, "CCSD(T)": 10.96}, "Hartree–Fock_orbitals_[binding_eV,kinetic_eV,electrons]": [[12.1, 28.1, 2, "moved to the ionisation energy"], [13.0, 31.5, 2], [13.1, 26.0, 4], [13.4, 30.5, 2], [14.1, 26.1, 2], [15.2, 30.9, 2], [15.2, 36.7, 2], [15.8, 62.7, 2], [16.9, 29.4, 2], [17.6, 41.4, 2], [18.3, 46.2, 2], [18.4, 53.3, 2], [19.5, 63.1, 2], [19.8, 54.9, 2], [30.0, 16.1, 4], [30.9, 15.1, 2], [37.1, 82.3, 4], [65.3, 53.6, 6], [108.1, 40.0, 2], [563.3, 794.7, 4]], "BEB_cross_section_Å²": {"12 eV": 0.101, "15 eV": 1.03, "20 eV": 3.99, "30 eV": 8.8, "50 eV": 13.1, "70 eV": 14.3, "100 eV": 14.3, "200 eV": 11.7, "500 eV": 7.03, "1000 eV": 4.3}, "its_peak": {"eV": 82, "Å²": 14.4}, "BEB_rate_coefficient_for_Maxwellian_electrons_m³_per_s": {"kT = 2 eV": {"value": 1.5e-16, "with_the_methods'_highest_and_lowest_ionisation_energies": [1.4e-16, 1.7e-16]}, "kT = 3 eV": {"value": 1.7e-15, "with_the_methods'_highest_and_lowest_ionisation_energies": [1.6e-15, 1.8e-15]}, "kT = 5 eV": {"value": 1.4e-14, "with_the_methods'_highest_and_lowest_ionisation_energies": [1.4e-14, 1.4e-14]}, "kT = 10 eV": {"value": 8.5e-14, "with_the_methods'_highest_and_lowest_ionisation_energies": [8.4e-14, 8.7e-14]}}, "on_G₀W₀'s_levels": {"G₀W₀_levels_[binding_eV,kinetic_eV,electrons,make-up]": [[11.1, 28.2, 2, "97% Cl 3p"], [12.0, 28.4, 2, "92% Cl 3p"], [12.1, 25.4, 2, "98% Cl 3p"], [12.1, 32.8, 2, "84% Cl 3p"], [12.5, 31.1, 2, "88% Cl 3p"], [12.8, 31.1, 2, "81% Cl 3p"], [13.6, 40.4, 2, "58% Cl 3p, 37% O 2p"], [13.6, 61.0, 2, "86% O 2p"], [13.9, 32.0, 2, "73% Cl 3p, 22% O 2p"], [15.3, 35.0, 2, "57% Cl 3p, 24% O 2p"], [15.9, 45.2, 4, "37% Re 5d, 33% O 2p"], [16.4, 47.8, 2, "46% O 2p, 45% Re 5d"], [16.7, 62.3, 2, "55% O 2p, 29% Re 5d"], [17.0, 53.1, 2, "52% O 2p, 38% Re 5d"], [25.3, 16.3, 4, "94% Cl 3s"], [26.0, 15.5, 2, "82% Cl 3s"], [30.7, 83.3, 4, "80% O 2s"], [58.3, 53.6, 6, "97% Re 5p", "DFT's"], [96.4, 40.5, 2, "97% Re 5s", "DFT's"], [526.2, 793.9, 4, "100% O 1s", "DFT's"]], "BEB_cross_section_Å²": {"12 eV": 0.0934, "15 eV": 1.79, "20 eV": 5.65, "30 eV": 11.1, "50 eV": 15.9, "70 eV": 17.0, "100 eV": 16.7, "200 eV": 13.5, "500 eV": 8.02, "1000 eV": 4.89}, "its_peak": {"eV": 78, "Å²": 17.0}, "BEB_rate_coefficient_for_Maxwellian_electrons_m³_per_s": {"kT = 2 eV": 2.4e-16, "kT = 3 eV": 2.5e-15, "kT = 5 eV": 1.9e-14, "kT = 10 eV": 1.1e-13}, "agreement": "Its first level, at 11.14 eV, is 1% above ωB97M-V's vertical ionisation energy. Its peak is 18% above that on Hartree–Fock's levels, and its rate at kT = 3 eV is 49% above theirs."}, "in_ωB97M-V": {"dipole_moment_D": 0.22, "mean_polarisability_Å³": 13.7}, "atoms_in_ωB97X-D3(BJ)_Å": "Re 0.000 0.000 0.000; O -0.927 -0.995 -0.964; O 1.611 -0.411 -0.127; Cl 0.109 1.696 -1.531; Cl -0.824 1.700 1.320; Cl -0.357 -1.205 1.911", "notes_on_the_results": {"doubts": ["In the reference determinant of B2GP-PLYP-D3(BJ), ReO2Cl3⁺ at the neutral's structure is a mixture of spins (⟨S²⟩ is 1.05, against 0.75 for a pure doublet), which makes B2GP-PLYP-D3(BJ) less sure."]}, "run_times": ["ωB97X-D3(BJ) relaxations of a neutral species, with its vibrations, and its single points in four functionals and with spin–orbit coupling, and its ions at that structure, its Hartree–Fock orbitals and its dipole in small fields, in PySCF (6 atoms): 1,184 s on 8 vCPUs (AMD EPYC).", "ωB97X-D3(BJ) single points of a neutral and its cation, with the neutral's Hartree–Fock orbitals and G0W0 levels, in PySCF (6 atoms): 52 s on 8 vCPUs (AMD EPYC)."]}